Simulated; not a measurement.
{"formula": "Pb2MgReO6", "space_group": "Fm-3m", "property": "magnetic ordering temperature, exchange couplings and magnons", "method": {"name": "r²SCAN linear response, with a classical Monte Carlo", "program": "The DFT code and UppASD 6.0.2"}, "notes": ["These values belong to the calculated collinear order, which may well not be the real one, and another order would have others.", "The spins are turned slightly, with all the electrons free to relax, and the energy is mapped on E = −Σ J e·e over pairs of unit vectors, so a positive J favours parallel spins.", "The Curie–Weiss temperature is much rougher than an ordering temperature, and can have the wrong sign where couplings compete.", "A coupling's neighbours are the number of such pairs that an atom of its first site has, on average.", "The values leave out spin–orbit coupling.", "The remaining notes are on the crystal's structure and ground state.", "Without a U, r²SCAN can turn an insulating oxide or halide with moments into a metal.", "The magnetic orders were compared without spin–orbit coupling, which is strong on Re, and can change which is lowest.", "r²SCAN can give a metal moments that are too large, or that the real one lacks, and can choose the wrong order."], "caution": "Some of these results are doubtful; see the notes after them.", "structure": {"cell": {"a": 7.947}, "sites": [["Pb", "8c", 0.25, 0.25, 0.25], ["Mg", "4a", 0, 0, 0], ["Re", "4b", 0.5, 0.5, 0.5], ["O", "24e", 0.2596, 0, 0]], "relaxed_in": "r²SCAN", "starting_structure": "a calculated one from the Materials Cloud three-dimensional crystals database, as copied in the data set Massive Atomic Diversity"}, "values": {"curie_temperature_K": 209, "mean_field_temperature_K": 333, "curie_weiss_temperature_K": 333, "model_keeps_the_order": true, "magnon_bandwidth_meV": 311, "mean_spins_with_what_they_induce_μB": {"Re": 1.0}, "chief_couplings": [{"pair": "Re–Re", "distance_Å": 5.62, "neighbours": 12, "J_meV": 11.1}, {"pair": "Re–Re", "distance_Å": 7.95, "neighbours": 6, "J_meV": -4.3}, {"pair": "Re–Re", "distance_Å": 9.73, "neighbours": 24, "J_meV": -1.5}, {"pair": "Re–Re", "distance_Å": 11.24, "neighbours": 12, "J_meV": 0.7}]}, "ground_state": {"method": "r²SCAN", "program": "dft", "energy_above_hull_meV_per_atom": 18, "magnetic_order": "ferromagnetic"}, "notes_on_the_results": {"notes": ["An oxide or a halide without a gap is often a false metal, whose couplings can be far from the real crystal's.", "In this calculation it is a metal.", "All of one atom's couplings add up to: Re +86.1 meV. The model fades them out between 12 and 24 Å, and each sum is of the faded ones, though the chief couplings are given whole.", "In the model this order is stable against every small turn, so no spiral, canting or other order lies lower.", "Moments this small change their size as they turn, which the model leaves out, so the temperatures may be wrong by a factor of two or more. Couplings that oppose this order cancel 42% of those that favour it. The Monte Carlo's figure is sensitive to errors in that share.", "The magnons are from linear spin-wave theory without anisotropy, and the stiffness D of ħω = Dq² is 484 meV Å². That is an exchange stiffness A of 1.5 pJ/m. But the long waves depend too much on distant couplings for that to be given as a value. The higher magnons would be broadened by the electrons' spin flips. The model holds these small moments at a fixed size, so its magnons may be far off.", "The response is on a k-mesh of 729 points, with a smearing of 0.1 eV.", "A metal's distant couplings converge slowly. In our test on 142 metals of up to 16 atoms, by the force theorem, a k-mesh 1.5 times as fine, with the couplings faded out by 36 Å, changed the mean-field temperature by a median 1%. It changed those stiffnesses and magnon speeds that we would give as values by a median 3%, and one in ten by over 14%, and it reversed the order's stability against small turns in 9 of the metals.", "The remaining notes are on the crystal's structure and ground state.", "The Re ions lie on a symmetry axis and, by a rough count from the net moment, may have their d level partly filled. Uniform strains that split it led to no clearly lower state, but no run started from a Jahn–Teller distortion that alternates from ion to ion. So r²SCAN could have missed a gap that needs such a distortion, or an order of the orbitals or charges."]}, "run_times": {"this_property": ["r²SCAN single point (10 atoms, 5×5×5 k-mesh, spin-polarised, light settings): 8 s on 4 vCPUs (AMD EPYC).", "r²SCAN single point with exchange couplings (10 atoms, 9×9×9 k-mesh, spin-polarised): 12 min on 4 vCPUs (Intel Xeon).", "UppASD, classical Heisenberg Monte Carlo temperature scan with the model's ground state and spin waves (1 spin and 229 couplings per cell, supercells of some thousands of spins): 4.0 min on 2 vCPUs (AMD EPYC).", "Together these used 56 vCPU-minutes."]}}